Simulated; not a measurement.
{"material": "amorphous As₃₁Ge₁₂Sb₉Se₄₈", "nominal_atomic_percent": {"As": 31.0, "Ge": 12.0, "Sb": 9.0, "Se": 48.0}, "how_its_cells_were_made": "A learned potential (a NEP) cooled 6 melts of about 100 atoms (starting temperature 1200 K) at 0.7 K/ps, under 0.3 GPa, and another, PET-MAD, annealed them. VASP, in r²SCAN+rVV10 without spin, then relaxed each glass's atoms and volume at 0 K. The melts were cooled under a load, which was chosen to bring six trial glasses near their measured densities. So fast a quench leaves more disorder than a real glass has, and the composition may really crystallise or unmix.", "cells": 6, "density": {"method": "The volume that VASP's r²SCAN+rVV10 gave after the learned potential's quench.", "known_error": "It was about 4% under the measured density in 32 chalcogenide glasses and films.", "g_per_cm3": 4.6}, "thermal_conductivity": {"method": "Calculated by the harmonic theory of Allen and Feldman, in r²SCAN+rVV10 without spin, by our plane-wave PAW DFT code. That relaxed each cell's atoms again at its volume, to 0.003 eV/Å, and found its force constants by perturbation theory, at 300 eV and Γ. They were interpolated to 4×4×4 wavevectors, with the long-ranged forces of the Born charges. Those forces are left out in cell 6, where the filled and empty levels at that k-point, which may be a defect's, lie within 0.5 eV, and the levels there are smeared by 0.05 eV. A mode's diffusivity sums its couplings to the others by the heat flux, and we gave that sum's delta function a Gaussian's standard deviation of 0.39 to 0.4 meV, which is four spacings of the lower half of the modes. The modes have Bose–Einstein statistics, and the structure is frozen at every temperature. Anharmonicity, the long free paths of sound waves, any electrons' heat and a film's interfaces are left out.", "known_error": "It usually reads low, and it failed its check on changes. For about 35 chalcogenide glasses and films at room temperature, it gave a median of about 0.75 of the measured value, and 0.6 to 1.15 for eight in ten. Most bulk selenides read about 0.7, as did Ge₂Sb₂Te₅, the best-measured film, while one laboratory's films and two Te-rich glasses mostly read high. It followed the changes among bulk Ge–Ga–Se glasses, but among like tellurides it did worse than assuming none. Other temperatures are unchecked, and many such glasses soften or crystallise below 600 K.", "numerical_tests": "In tests on about ten chalcogenide cells, another k-point moved the value at 300 K by up to 4%, and the recommended 500 eV by about 1% at most. Leaving out the Born charges' forces lowered it by 2 to 6%. VASP's force constants, with our own sum, gave 7% more in one cell. Twice the atoms moved GeSe₂'s by −1 ± 3%.", "at_300_k_w_per_m_k": 0.144, "its_standard_error_over_the_cells": 0.004, "by_cell_at_300_k_w_per_m_k": {"1": 0.135, "2": 0.147, "3": 0.157, "4": 0.132, "5": 0.138, "6": 0.156}, "thermal_diffusivity_at_300_k_mm2_per_s": 0.107, "by_temperature_w_per_m_k": {"100 K": 0.131, "150 K": 0.138, "200 K": 0.142, "250 K": 0.143, "300 K": 0.144, "400 K": 0.145, "500 K": 0.146, "600 K": 0.146}}, "minimum_thermal_conductivity": {"method": "Cahill and Pohl's formula, for comparison, with the speeds of sound from Voigt's averages of VASP's r²SCAN+rVV10 elastic constants. For those a learned potential proposed how the ions follow a strain.", "known_error": "It reads high. For about 35 chalcogenides, the value at 300 K was a median 1.3 times the measured one, and 1.1 to 2.1 for eight in ten. Such cells' Young's moduli average about 14% under the measured ones, so the speeds are probably a little low.", "longitudinal_and_transverse_speeds_km_per_s": [2.27, 1.2], "at_300_k_w_per_m_k": 0.27, "at_high_temperature_w_per_m_k": 0.27}, "thermodynamics": {"method": "Our harmonic sums over the same r²SCAN+rVV10 modes of our DFT code, at constant volume.", "known_error": "They weren't checked against measurements. They leave out anharmonicity, expansion, the glass transition and the configurational entropy.", "heat_capacity_j_per_g_k": {"100 K": 0.214, "150 K": 0.256, "200 K": 0.276, "250 K": 0.287, "300 K": 0.293, "400 K": 0.3, "500 K": 0.303, "600 K": 0.305}, "vibrational_entropy_at_300_k_j_per_k_and_mole_of_atoms": 41.1, "zero_point_energy_mev_per_atom": 26.6}, "vibrations": {"method": "Our sums over the same harmonic r²SCAN+rVV10 modes and Allen–Feldman diffusivities of our DFT code, with the cells pooled. A participation ratio is 1 where all atoms share a mode's energy equally.", "known_error": "They weren't checked against measurements. In four cells of various glasses, VASP's wavenumbers agreed within about 5 cm⁻¹ (root mean square). So small a cell describes the lowest band poorly, and overstates a localised mode's participation ratio.", "columns": ["per cent of the modes", "their mean diffusivity in mm²/s", "per cent of the conductivity at 300 K", "their mean participation ratio at Γ", "per cent of the infrared intensity at Γ, by the Born charges of cells 1, 2, 3, 4 and 5"], "by_wavenumber_per_cm": {"0 to 20": [2.6, 0.451, 11.4, 0.42, 0.1], "20 to 40": [8.4, 0.289, 23.9, 0.47, 1.1], "40 to 60": [10.1, 0.21, 20.8, 0.46, 2.0], "60 to 80": [10.7, 0.155, 16.1, 0.44, 2.9], "80 to 100": [10.2, 0.116, 11.5, 0.43, 4.1], "100 to 120": [8.0, 0.075, 5.8, 0.36, 3.7], "120 to 140": [5.2, 0.04, 2.0, 0.24, 2.4], "140 to 160": [2.4, 0.017, 0.4, 0.11, 4.0], "160 to 180": [2.2, 0.02, 0.4, 0.07, 6.1], "180 to 200": [6.4, 0.026, 1.5, 0.13, 13.3], "200 to 220": [7.5, 0.023, 1.6, 0.14, 12.7], "220 to 240": [7.3, 0.02, 1.3, 0.13, 11.8], "240 to 260": [8.4, 0.026, 1.9, 0.16, 14.9], "260 to 280": [5.5, 0.017, 0.8, 0.1, 9.4], "280 to 300": [4.1, 0.013, 0.4, 0.07, 8.5], "300 to 320": [0.9, 0.007, 0.1, 0.05, 3.1], "320 to 340": [0.1, 0.0, 0.0, 0.03, 0.0]}}, "dielectric_response": {"method": "Perturbation theory in r²SCAN+rVV10 by our DFT code, on one shifted k-point, with the ions' part from the harmonic modes at Γ. One soft mode can dominate that part in a cell, so these are medians over cells 1, 2, 3, 4 and 5.", "known_error": "These weren't checked against measurements, and defect levels in a quenched cell's gap can inflate them. In 99 chalcogenide cells the electronic constant was a median 6% above that of a method in VASP, and the static one 9%. In cells 1, 2, 3 and 5, the program warned that the k-points may be too few for this response.", "electronic_dielectric_constant": 9.07, "static_dielectric_constant": 14.0, "mean_born_charges_e": {"As": 0.6, "Ge": 2.34, "Sb": 2.24, "Se": -1.42}}, "run_times": ["r²SCAN+rVV10 relaxation, perturbation theory with a field and Allen–Feldman sums in our DFT code, 5 runs (100 atoms): 1,034 to 1,284 s each on 16 vCPUs (AMD EPYC).", "r²SCAN+rVV10 relaxation, perturbation theory and Allen–Feldman sums in our DFT code (100 atoms): 949 s on 16 vCPUs (AMD EPYC)."]}